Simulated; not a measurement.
{"formula": "Ni2GaAl3", "space_group": "P-4m2", "property": "plasma frequency and Fermi velocity", "method": {"name": "r²SCAN", "program": "The DFT code and BoltzTraP2 26.3.1", "known_error": "In our tests on 28 metals, its plasma frequencies missed the measured ones by 13% in the median and were mostly too high, most of all in the magnets Fe and FeSn, at 1.7 and 2.6 times the measured."}, "notes": ["BoltzTraP2 interpolated the bands from 531 irreducible k-points. The sums over the Fermi surface are at 300 K, without spin–orbit coupling. The plasma frequency is Drude's, unscreened. All electrons are taken to have one mean free path λ, which isn't calculated. Correlations that make electrons heavier are left out."], "values": {"plasma_frequency_eV": 7.56, "rms_fermi_velocity_1e5_m_per_s": 8.95, "resistivity_times_mean_free_path_1e-16_ohm_m2": 7.95, "lowest_plasma_frequency_eV": 7.07, "highest_plasma_frequency_eV": 7.79, "resistivity_times_mean_free_path_along_best_axis_1e-16_ohm_m2": 7.43, "resistivity_times_mean_free_path_along_worst_axis_1e-16_ohm_m2": 9.25}, "structure": {"cell": {"a": 3.98, "c": 5.633}, "sites": [["Ni", "2g", 0, 0.5, 0.2509], ["Ga", "1a", 0, 0, 0], ["Al", "1b", 0.5, 0.5, 0], ["Al", "1c", 0.5, 0.5, 0.5], ["Al", "1d", 0, 0, 0.5]], "relaxed_in": "r²SCAN", "starting_structure": "a calculated one from the Open Quantum Materials Database"}, "ground_state": {"method": "r²SCAN", "program": "dft", "energy_above_hull_meV_per_atom": 110, "magnetic_order": "none"}, "notes_on_the_results": {"notes": ["The plasma frequency is 7.79 eV in the ab plane and 7.07 along c, with a root mean square of 7.56. On their own k-mesh, these sums have 0.41 states per eV and atom at the Fermi level.", "The resistivity times λ is 7.43 × 10⁻¹⁶ Ω m² in the ab plane and 9.25 along c, with a harmonic mean of 7.95."]}, "run_times": {"this_property": ["r²SCAN single point with band energies, 4 runs (6 atoms, 490 k-points): from 15 s to 56 s (both of those: bands at 320 k-points) on 4 vCPUs, summing to 1.8 min.", "r²SCAN single point with band energies (6 atoms, 490 k-points, bands at 531 k-points): 11 s on 16 vCPUs (Intel Xeon).", "BoltzTraP2, band interpolation and Boltzmann transport, 3 runs (6 atoms, 6 bands): from 10 s (90 irreducible k-points) to 11 s (531 irreducible k-points) on 4 vCPUs (AMD EPYC), summing to 31 s.", "Together these used 12 vCPU-minutes."]}}